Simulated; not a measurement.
{"formula": "Tl2ReCl2F4", "space_group": "C2/m", "property": "magnetic ordering temperature, exchange couplings and magnons", "method": {"name": "r²SCAN+rVV10 fit to collinear orders' energies, with a classical Monte Carlo", "program": "The DFT code and UppASD 6.0.2", "known_error": "On insulators in our tests, it came within a quarter of the measured ordering temperature for 8 of 17, and was mostly too high."}, "notes": ["The couplings are from the energies of collinear orders, with the relaxed crystal held. 18 runs were made, in cells of up to 36 atoms. The k-meshes have 15 to 36 points.", "The magnons are from linear spin-wave theory without anisotropy.", "The Curie–Weiss temperature is much rougher than an ordering temperature, and can have the wrong sign where couplings compete.", "A coupling's neighbours are the number of such pairs that an atom of its first site has, on average.", "With the same couplings, quantum spins S would have mean-field and Curie–Weiss temperatures (S + 1)/S times as large as these classical ones.", "The values leave out spin–orbit coupling.", "The remaining notes are on the crystal's structure and ground state.", "Without a U, the gap in r²SCAN+rVV10 of a compound with moments on an open d shell can be several times too narrow.", "With spin–orbit coupling a gap in r²SCAN+rVV10 is usually too narrow, so it needn't be nearer the real one than the gap without.", "The magnetic orders were compared without spin–orbit coupling, which is strong on Re, and can change which is lowest.", "r²SCAN+rVV10 can choose the wrong magnetic order, or give one to a crystal that really has none."], "caution": "The crystal's structure or ground state is in some doubt; see the notes after the results.", "values": {"neel_temperature_K": 5.5, "mean_field_temperature_K": 9.1, "curie_weiss_temperature_K": -14, "model_keeps_the_order": true, "magnon_bandwidth_meV": 2.1, "fastest_magnon_speed_km_per_s": 1.5, "slowest_magnon_speed_km_per_s": 0.34, "mean_spins_with_what_they_induce_μB": {"Re": 3.0}, "chief_couplings": [{"pair": "Re–Re", "distance_Å": 5.0, "neighbours": 2, "spins": "opposed", "J_meV": -0.21}, {"pair": "Re–Re", "distance_Å": 6.28, "neighbours": 2, "spins": "parallel", "J_meV": -0.29}, {"pair": "Re–Re", "distance_Å": 6.46, "neighbours": 4, "spins": "opposed", "J_meV": -0.62}, {"pair": "Re–Re", "distance_Å": 7.96, "neighbours": 4, "spins": "parallel", "J_meV": 0.03}, {"pair": "Re–Re", "distance_Å": 8.02, "neighbours": 4, "spins": "opposed", "J_meV": -0.02}, {"pair": "Re–Re", "distance_Å": 8.36, "neighbours": 4, "spins": "parallel", "J_meV": -0.03}]}, "structure": {"cell": {"a": 11.283, "b": 6.277, "c": 4.996, "beta": 93.34}, "sites": [["Tl", "4i", 0.3627, 0, 0.3008], ["Re", "2a", 0, 0, 0], ["Cl", "4i", 0.181, 0, 0.7862], ["F", "8j", 0.0627, 0.2317, 0.2302]], "relaxed_in": "r²SCAN+rVV10", "starting_structure": "a calculated one from the Alexandria database"}, "ground_state": {"method": "r²SCAN+rVV10", "program": "dft", "energy_above_hull_meV_per_atom": 32, "magnetic_order": "antiferromagnetic"}, "notes_on_the_results": {"notes": ["They are fitted to E = −Σ J e·e over pairs of unit vectors, so a positive J favours parallel spins. There are 6 couplings, out to 8.4 Å, which take in those of longer bonds. The fit misses the energies by 0.02 meV per spin, where those energies span 3.0 meV per spin.", "All of one atom's couplings add up to: Re +2.36 meV. In such a sum each counts as positive where it favours this order. In the model, parallel spins lie 3.0 meV per spin above this order, with the structure held.", "In the model this order is stable against every small turn, so no spiral, canting or other order lies lower.", "The remaining notes are on the crystal's structure and ground state.", "The crystal's strongest bonds, judged by their lengths, formed layers before its relaxation, and now form a three-dimensional network."]}, "run_times": {"this_property": ["r²SCAN+rVV10 single point, 16 runs (spin-polarised): from 5 s (18 atoms, 30 k-points) to 23 s (36 atoms, 18 k-points) on 16 vCPUs (Intel Xeon), summing to 2.9 min.", "r²SCAN+rVV10 single point, 2 runs (18 atoms, 24 k-points, spin-polarised): 17 to 18 s each on 4 vCPUs (Intel Xeon).", "UppASD, classical Heisenberg Monte Carlo temperature scan with the model's ground state and spin waves (2 spins and 20 couplings per cell, supercells of some thousands of spins): 24 s on 16 vCPUs (AMD EPYC).", "Together these used 55 vCPU-minutes."]}}